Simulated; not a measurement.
{"formula": "Mn2CoGe", "space_group": "Imm2", "property": "barrier to an atom's migration", "of": {"atom": "Mn", "mechanism": "vacancy", "path": "the easiest that leads in all three directions"}, "method": {"name": "r²SCAN in a supercell, on paths from nudged elastic bands in the learned potential PET-OMat", "program": "The DFT code, with UPET 0.3.1 and ASE 3.30 for the paths", "known_error": "For vacancies in eight pure metals in our tests, plain r²SCAN missed measured barriers by 0.12 eV on average."}, "notes": ["The barrier is the least energy, above the lowest form of one isolated vacancy, at which the hops that were found join into one network in three directions. The energy to make the vacancy, its binding to other defects, and zero-point motion are left out.", "The supercell has 64 atoms and repeats every 10.4 Å, with the crystal's lattice held. The vacancy is neutral, since the crystal is a metal.", "The potential's own figures and the size corrections come from structures that the learned potential PET-OMat relaxed and DFT didn't. The potential was trained on PBE.", "Each energy has its own size correction, for the strain between the defect and its periodic copies, which the potential finds in a cell of 320 atoms.", "An element's sites are numbered in the order in which the structure lists them.", "The search follows a limited number of forms and hops, and can miss a lower path.", "Fixed settings of the search for hops, unless a run says otherwise: BFGS relaxes the defect's forms to 0.015 eV/Å or for 150 steps, whichever comes first. Each hop is first relaxed halfway along, in up to 5 of the roomiest ways past the atoms in between. Only hops that may bear on a barrier, and a few more, get a band, by one of those ways. Another way gets one only if its middle lies below that band's top, so a lower way can be missed. A band starts with 5 to 9 images between its ends, and has springs of 1 eV/Å² and the improved tangent. FIRE moves it to 0.3 eV/Å or for 25 steps, and then, with its top image climbing and looser limits for the others, to 0.04 eV/Å or for 80 steps. A band that passes a resting place is split there. A top image that hasn't settled is then moved on its own, by BFGS. A hop is given up if its ends relax to other places, if over 0.12 eV/Å is left on its top image, or if an atom jumps over 2.2 Å between images. In a larger cell BFGS relaxes each form and saddle to 0.01 eV/Å or for 110 steps, with a saddle kept from moving along its unstable mode, or along its band if none is found. It counts as lost there if its fastest atom's distance to one of its 4 nearest neighbours changes by over 0.3 Å. Any band still running 120 minutes into the search is stopped, and so is any relaxation at 180 minutes.", "Fixed settings of the denser bands in PET-OMat: up to 12 hops that still have no saddle, and may decide the easiest path or the barrier that was asked for, get such bands from two starts, and keep the lower. Those have 7 to 35 images between their ends, whatever number the run has set, and springs of 5 eV/Å². FIRE moves them whole for up to 250 steps, and only then do their top images climb, by BFGS. They are given up 220 minutes into the search, and in this potential the search's other two limits on time are 180 minutes longer than usual.", "Fixed settings of DFT's correction of a hop: it takes up to 10 quasi-Newton steps, which start from the potential's force constants and move no atom over 0.2 Å. They end once the next is predicted to change the energy by under 0.02 eV, or 0.06 after the last that is allowed, and that change is added. A saddle whose first forces reach 0.15 eV/Å (rms) is also tested by a step off it, if any step is left.", "The remaining notes are on the crystal's structure and ground state.", "r²SCAN puts the magnetic metals Cr, Fe and Co too low in energy beside many of their compounds, so one that has been made can seem unstable, most of all where that element is among its competing phases.", "r²SCAN can give a metal moments that are too large, or that the real one lacks, and can choose the wrong order.", "r²SCAN's large moments on Mn made several metals' volumes over 5% too large in our tests."], "caution": "Some of these results are doubtful; see the notes after them.", "structure": {"cell": {"a": 3.331, "b": 3.972, "c": 7.922}, "sites": [["Mn", "2a", 0, 0, 0], ["Mn", "2b", 0, 0.5, 0.2505], ["Co", "2a", 0, 0, 0.5023], ["Ge", "2b", 0, 0.5, 0.7566]], "relaxed_in": "r²SCAN", "starting_structure": "a calculated one from the Materials Project"}, "values": {"barrier_in_all_three_directions_eV": 0.9, "hops_calculated_in_DFT": [{"between": "Mn2 and Mn1", "length_Å": 2.81, "direction": "along ⟨021⟩", "saddle_above_the_lowest_form_eV": 0.9}], "neighbours_of_the_moving_atom": {"at_the_limiting_saddle": "2 Co at 2.43 Å and 3 Ge at 2.46 to 2.79 Å", "nearest_other_atom_there": "Mn at 2.91 Å", "nearest_Co_there_had_they_not_moved": "2.07 Å", "nearest_Co_when_it_is_on_its_lattice_site": "4 at 2.59 Å"}, "size_correction_in_the_barrier_eV": 0.09, "by_the_learned_potential_alone": {"barrier_in_all_three_directions_eV": 0.81, "energies_along_the_limiting_hop_without_size_correction_eV": [0.0, 0.16, 0.5, 0.72, 0.6, 0.44, 0.35], "limiting_hop_bows_by_Å": 0.0}}, "ground_state": {"method": "r²SCAN", "program": "dft", "energy_above_hull_meV_per_atom": 92, "magnetic_order": "antiferromagnetic"}, "notes_on_the_results": {"notes": ["As the potential relaxes it, without DFT, the vacancy is lowest at Mn2. It is 0.27 eV higher at Mn1.", "The path also needs 1 other kind of hop, with a lower saddle, which this calculation left to the potential. Only hops between Mn's own sites were tried, though in an alloy a path through another element's may be lower.", "The supercell's net moment is 3.4 μB with the vacancy at rest, and 4.9 at the saddle, where the moving Mn has 3.6. Each was started from one pattern of spins, and other states of the spins or orbitals, which weren't searched, could shift the barrier. Hops that differ only in the spins of their two sites count as one, so another of them may be lower.", "On the potential's vacancy and saddle, r²SCAN found forces of 0.16 eV/Å (rms). Relaxing them in r²SCAN moved atoms by up to 0.17 Å. That took 1 step for the vacancy and 4 steps for the saddle.", "Of 6 candidate hops, the potential has a finished band for 2. With no correction for the cell's size, it has the limiting hop's top at 0.72 eV. The lowest hop that this calculation left to the potential is one from Mn2 to Mn1, of 2.58 Å along ⟨201⟩, with its top at 0.70 eV. Those with no finished band include one from Mn2 to Mn2, of 3.33 Å along a, whose roughly relaxed middle lies at 1.39 eV.", "The easiest path, which crosses the crystal along a, takes 0.79 eV, by a calculation that rests partly on structures which only the potential relaxed.", "For such a defect a potential can be much farther from DFT than for a simple ion in a salt. To the potential this lattice is stretched, with a mean tension of 5.4 GPa, which can shift its own values. PET-OMat takes no spins as input, and learned mostly from parallel ones.", "In the supercell the potential has 0.70 eV for the saddle that limits its own easiest path, and on the same structures, with no atom moved, a second potential, MACE-MPA-0, has 0.55 eV.", "The remaining notes are on the crystal's structure and ground state.", "The crystal's relaxation began in space group F-43m with 4 atoms in the primitive cell, and didn't keep that symmetry.", "Against the structure on which the magnetic orders were first compared, the lowest one's relaxation strains the crystal by up to 28.0%."]}, "run_times": {"this_property": ["The learned potential PET-OMat, relaxations and nudged elastic bands for a vacancy's hops, then single points of the smaller cell in MACE-MPA-0 (63 atoms, at least 2 paths, minima and saddles relaxed again with 319 atoms): 4.7 min on 16 vCPUs (AMD EPYC).", "The learned potential PET-OMat, finite-difference Hessian to precondition DFT's steps, 2 runs (63 atoms): 28 to 36 s each on 4 vCPUs (Intel Xeon).", "r²SCAN single point, 6 runs (63 atoms, 4×4×4 k-mesh, spin-polarised): 3.0 to 4.1 min each on 16 vCPUs (AMD EPYC), summing to 22 min.", "r²SCAN single point, 2 runs (63 atoms, 4×4×4 k-mesh, spin-polarised): 3.1 to 4.2 min each on 16 vCPUs (AMD EPYC).", "Together these used 9.1 vCPU-hours."]}}